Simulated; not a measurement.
{"formula": "ZnS", "space_group": "R3m", "property": "Seebeck coefficient against doping and temperature", "of": {"carriers": "holes"}, "method": {"name": "Boltzmann equation at a constant relaxation time, on r²SCAN's bands with spin–orbit coupling", "program": "The DFT code and BoltzTraP2 26.3.1", "known_error": "In our only tests with gaps over 1 eV in r²SCAN, on three oxides and TiCoSb, whose gaps reach 2.2 eV, it fell short of all 14 measured coefficients, typically by a third. Our checks add no k-points between the lines that a note describes, so a value can occasionally be off by several times what they show, above all where many bands cross near an edge, as in a supercell."}, "notes": ["Each mass is that of one parabolic band with as many holes and the same conductivity or Seebeck coefficient.", "The values without an axis are for grains of all orientations side by side.", "While one sign of carrier conducts, the coefficient depends on how the relaxation time changes with energy, and not on its length. The second set of values has scattering in proportion to the density of states, which in doped crystals missed measurements by more, nearly always falling short, and sometimes had the wrong sign.", "Doping only moves the Fermi level in the static crystal's bands, which is crude at 10²¹ per cm³. Phonon drag and polarons are left out, and whether the crystal can be so doped or so heated isn't calculated.", "The remaining notes are on the crystal's structure and ground state.", "The gap in r²SCAN is typically 20 to 30% too narrow, by our tests."], "caution": "Some of these results are doubtful; see the notes after them.", "values": {"net_doping_per_cm3": [1e+18, 1e+19, 1e+20, 1e+21], "seebeck_coefficient_microvolt_per_K": {"300 K": [556, 361, 181, 60], "600 K": [664, 467, 274, 111], "900 K": [723, 525, 329, 151]}, "seebeck_coefficient_with_scattering_by_density_of_states_microvolt_per_K": {"300 K": [471, 280, 121, 37], "600 K": [591, 394, 208, 72], "900 K": [656, 458, 266, 104]}, "seebeck_coefficient_by_axis_microvolt_per_K": {"a": {"300 K": [554, 359, 180, 62], "600 K": [664, 466, 274, 112], "900 K": [724, 526, 330, 153]}, "c": {"300 K": [562, 366, 186, null], "600 K": [667, 469, 276, null], "900 K": [null, null, null, null]}}, "conductivity_over_relaxation_time_1e18_per_ohm_m_s": {"300 K": [0.024, 0.24, 2.4, 23], "600 K": [0.023, 0.23, 2.3, 22], "900 K": [0.023, 0.23, 2.2, 22]}, "conductivity_over_relaxation_time_by_axis_1e18_per_ohm_m_s": {"a": {"300 K": [0.027, 0.27, 2.7, 25], "600 K": [0.026, 0.26, 2.6, 25], "900 K": [0.025, 0.25, 2.5, 24]}, "c": {"300 K": [0.018, 0.18, 1.8, null], "600 K": [0.018, 0.18, 1.8, null], "900 K": [null, null, null, null]}}, "fermi_level_below_the_valence_band_top_eV": {"300 K": [-0.09, -0.03, 0.04, 0.2], "600 K": [-0.25, -0.13, -0.01, 0.19], "900 K": [-0.44, -0.26, -0.07, 0.16]}, "conductivity_mass_in_electron_masses": {"300 K": [1.2, 1.2, 1.2, 1.2], "600 K": [1.2, 1.2, 1.2, 1.3], "900 K": [1.2, 1.2, 1.3, 1.3]}, "seebeck_mass_in_electron_masses": {"300 K": [1.6, 1.6, 1.8, 2.0], "600 K": [1.9, 1.9, 1.9, 2.0], "900 K": [2.0, 2.0, 2.0, 2.1]}, "highest_power_factor_over_relaxation_time_1e10_W_per_m_K2_s": {"300 K": 9.7, "600 K": 28, "900 K": 50}, "doping_at_that_power_factor_per_cm3": {"300 K": 5e+20, "600 K": 7e+20, "900 K": 1e+21}, "seebeck_coefficient_at_that_power_factor_microvolt_per_K": {"300 K": 91, "600 K": 129, "900 K": 151}, "with_a_coefficient_of_at_least_100_microvolt_per_K": {"highest_power_factor_over_relaxation_time_1e10_W_per_m_K2_s": {"300 K": 9.6}, "doping_at_that_power_factor_per_cm3": {"300 K": 4e+20}, "seebeck_coefficient_at_that_power_factor_microvolt_per_K": {"300 K": 100}}, "gap_of_these_bands_eV": 2.74}, "structure": {"cell": {"a": 3.807, "c": 46.807}, "sites": [["Zn", "3a", 0, 0, 0], ["Zn", "3a", 0, 0, 0.1334], ["Zn", "3a", 0, 0, 0.2667], ["Zn", "3a", 0, 0, 0.4], ["Zn", "3a", 0, 0, 0.5335], ["S", "3a", 0, 0, 0.0499], ["S", "3a", 0, 0, 0.1834], ["S", "3a", 0, 0, 0.3166], ["S", "3a", 0, 0, 0.45], ["S", "3a", 0, 0, 0.5834]], "relaxed_in": "r²SCAN", "starting_structure": "a measured one from the Crystallography Open Database"}, "ground_state": {"method": "r²SCAN", "program": "dft", "energy_above_hull_meV_per_atom": 0, "magnetic_order": "none"}, "notes_on_the_results": {"notes": ["The bands have a gap of 2.74 eV, against a gap of 2.76 eV without spin–orbit coupling.", "The sums count the calculated bands' states within 1.2 eV of the band edges, with BoltzTraP2's limit on the Fermi function's argument (fd._FD_XMAX) set to 60. For the second set, our script finds the mean squared velocity at each energy in bins of 0.005 meV, on up to eight randomly shifted k-meshes.", "BoltzTraP2 interpolated the bands from 228 k-points that symmetry leaves distinct, and misses further points near the edges by about 1 meV. The crystal's lattice planes lie up to 15.6 Å apart, so each k-point near a band edge was put on a line of 16 across the zone, at right angles to those planes. As a check, the sums were repeated with lines of half as many, and with a Fourier series that is smoother from one line to the next, each time with other random shifts. That changes the given tables of Seebeck coefficients and conductivities by 5% or less, with a coefficient's size taken as at least 86 μV/K and at most 500. Any that it changes by over 5%, or doesn't give, is null, as is an axis's coefficient wherever its conductivity is. So is any mass or power factor that rests on one, or itself changes by over 10%, or whose best doping isn't settled.", "The highest power factor is sought among the dopings of 10¹⁷ to 10²¹ per cm³ that give the coefficient the carriers' own sign, and leave the Fermi level within 0.5 eV of the gap. At 900 K it is still rising at one of those limits. At 300 K its coefficient is under 100 μV/K in size, so the carriers' own conduction of heat would leave a poor thermoelectric."]}, "run_times": {"this_property": ["r²SCAN+SOC single point with band energies, 3 runs (10 atoms, 64 k-points): from 14 s (bands at 28 k-points) to 16 s (bands at 42 k-points) on 16 vCPUs (AMD EPYC), summing to 44 s.", "r²SCAN+SOC single point with band energies, 2 runs (10 atoms, 64 k-points): 37 s (bands at 3 k-points) and 4.9 min (bands at 161 k-points) on 4 vCPUs (Intel Xeon).", "BoltzTraP2, band interpolation and Boltzmann transport, 3 runs (10 atoms, 32 bands): from 70 s (228 irreducible k-points) to 83 s (136 irreducible k-points) on 4 vCPUs (AMD EPYC), summing to 3.7 min.", "Together these used 49 vCPU-minutes."]}}